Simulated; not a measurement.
{"conductor": "Ru (hcp)", "space_group": "P6_3/mmc (194)", "shape": "a free-standing (10-10) film with both faces ending in Ru that, as cut, lies 0.78 Å above the next layer", "atoms_in_the_bare_cut's_repeat": "Ru10", "cover_on_the_upper_face": "N", "nominal_thickness_nm_at_r²SCAN's_lattice": 1.17, "series": ["The (10-10) films of Ru (hcp) with both faces ending in Ru that, as cut, lies 0.78 Å above the next layer, with N on the upper face", "Covers on the 1.17 nm (10-10) film of Ru (hcp) with both faces ending in Ru that, as cut, lies 0.78 Å above the next layer"], "about": "The ballistic conductance counts the channels that are open along the current, with the atoms at rest. It's the most that this perfect periodic structure could pass, with ideal contacts, and isn't a resistivity: a real line conducts far less once it's longer than a mean free path, and roughness can scatter its surface's states most.", "method": "Plane-wave PAW DFT in VASP, in r²SCAN, PBEsol and RPBE, at 450 eV, with the datasets N and Ru_pv, about 13 Å of vacuum and no dipole correction. The structure is r²SCAN's, and in PBEsol and RPBE it's scaled evenly to that method's own bulk volume, without being relaxed again. The self-consistent run, which gives the work function, has a Gaussian smearing of 0.06 eV, and k-points that span 60 Å or more. In its fixed potential we took the bands and their slopes at 187 k-points in r²SCAN. Our own script then continued each level linearly across its cell of that mesh, found the chemical potential at 300 K, and averaged the number of open channels over the electrons' energies. The bulk's values are calculated likewise, along the same direction. The nominal thickness is that of a layer that holds the conductor's atoms at the bulk's mean volume for an atom. The adsorption energy is over the bare film and half of a molecule of N2, at 0 K and with no zero-point energy, so a negative one binds. 1 fΩ m² is 10⁻¹⁵ Ω m², and one quantum is 77.5 µS.", "structure_found_by": "It's a flat cut through the crystal. It keeps r²SCAN's bulk lattice along its plane, in the shortest repeat. PBEsol relaxed all its atoms, both as cut and from a shaken start with no symmetry. The shaken one ended no lower, to within 5 meV, so r²SCAN then relaxed the other. Longer repeats and other packings weren't searched, so it needn't be the lowest form, and a real film might reconstruct or break up. One N atom in each repeat was then set on the upper face at 6 places in turn, and the whole film was shaken and relaxed in PBEsol. Those ended up to 1.14 eV apart, and r²SCAN relaxed the lowest, in any symmetry that it nearly had and that cost it no energy. It did the same for the next that was over 0.02 eV higher, and this is the lower of the two. Other coverages, other orders and starts beneath the face weren't tried. The cover has one atom in each repeat of the bare film, or 8.7 per nm². It's perfectly ordered, so it changes the bands but scatters nothing. Its atoms lie 2.7 Å apart, in rows that are 4.3 Å apart and run at 0° to [1-210] and 90° to [0001]. r²SCAN's relaxation has 0.1 eV of smearing, and k-points that span 40 Å or more. With those it also tried a start with parallel moments and one with mixed signs. The cell is 0.022 eV lower with moments, so it was relaxed again with them, and the other methods start from those. Each method's final run also started from larger moments, whose state is taken, with no further relaxation, if it's over 3 meV lower. Another magnetic order may be lower still. The bare film, with which it's compared, is magnetic.", "tests": "Our sums gave free electrons' exact conductance within 1% in one, two and three dimensions, but they can miscount at a node or a small gap, usually upwards, unless the mesh there is very fine. Several metals' bulk conductances are within about 1% of those that a second code, our DFT code, gave by another method, and CoSi's and CuAl2's within 3%. A finer mesh moved most tested bulks' by at most about 1%. In seven films, of Cu, Ru, Mo, NiAl, MoP, CoSi and NbAs, a cutoff of 600 eV, 5 Å more vacuum, denser k-points or a finer mesh for the bands moved r²SCAN's conductance by at most 1.1%, its excess energy by 0.4% and its work function by 0.03 eV (0.7%). ", "lab_check": "The conductance hasn't been checked against measurements. The work functions missed our check, on 24 clean faces of ten elements, in films of 1.5 nm or more, against Derry, Kern and Worth's recommended values (as arXiv:1902.07811 quotes them). On average r²SCAN's were 0.28 eV (5.9%) off, PBEsol's 0.20 eV (4.2%) and RPBE's 0.41 eV (8.7%), mostly too low, where our mark was 5%. Their changes between faces were 38 to 43% off, against a mark of 35%, though about 89% had the right sign.", "doubts": ["Some of these results are doubtful; see the notes after them."], "results": {"r²SCAN": {"ballistic_conductance_along": {"[1-210]": {"in_quanta_of_2e2_over_h_per_nm_of_width": 17.8, "per_area_of_the_cross_section_per_fOhm_m2": 1.17, "the_bulk's_per_fOhm_m2": 1.46, "over_the_bulk's": 0.805, "over_the_bare_film's": 0.854, "quanta_with_the_chemical_potential_shifted_by_eV": {"-0.2": 16.6, "-0.1": 17.1, "+0.1": 18.2, "+0.2": 19.0}, "percent_in_the_up_spin": 51, "conductivity_over_the_bulk's_if_all_states_had_one_lifetime": 0.585}, "[0001]": {"in_quanta_of_2e2_over_h_per_nm_of_width": 13.1, "per_area_of_the_cross_section_per_fOhm_m2": 0.867, "the_bulk's_per_fOhm_m2": 1.68, "over_the_bulk's": 0.516, "over_the_bare_film's": 0.808, "quanta_with_the_chemical_potential_shifted_by_eV": {"-0.2": 11.8, "-0.1": 11.9, "+0.1": 13.6, "+0.2": 13.6}, "percent_in_the_up_spin": 54, "conductivity_over_the_bulk's_if_all_states_had_one_lifetime": 0.257}}, "density_of_states_at_the_chemical_potential_per_eV_and_atom_of_the_conductor": 1.04, "the_bulk's_density_of_states": 0.771, "mean_of_the_two_faces'_work_functions_eV": 5.26, "adsorption_energy_eV_per_atom": -0.42, "moments_in_the_atoms'_spheres_muB": {"least": -0.01, "most": 0.47, "sum": 0.64}}, "PBEsol": {"lengths_scaled_by": 0.9942, "ballistic_conductance_along": {"[1-210]": {"in_quanta_of_2e2_over_h_per_nm_of_width": 18.2, "per_area_of_the_cross_section_per_fOhm_m2": 1.21, "the_bulk's_per_fOhm_m2": 1.47, "over_the_bulk's": 0.823, "over_the_bare_film's": 0.864, "quanta_with_the_chemical_potential_shifted_by_eV": {"-0.2": 16.1, "-0.1": 17.3, "+0.1": 17.8, "+0.2": 19.3}, "percent_in_the_up_spin": 50, "conductivity_over_the_bulk's_if_all_states_had_one_lifetime": 0.566}, "[0001]": {"in_quanta_of_2e2_over_h_per_nm_of_width": 13.6, "per_area_of_the_cross_section_per_fOhm_m2": 0.902, "the_bulk's_per_fOhm_m2": 1.69, "over_the_bulk's": 0.533, "over_the_bare_film's": 0.789, "quanta_with_the_chemical_potential_shifted_by_eV": {"-0.2": 10.9, "-0.1": 11.8, "+0.1": 14.1, "+0.2": 13.9}, "percent_in_the_up_spin": 53, "conductivity_over_the_bulk's_if_all_states_had_one_lifetime": 0.258}}, "density_of_states_at_the_chemical_potential_per_eV_and_atom_of_the_conductor": 1.17, "the_bulk's_density_of_states": 0.777, "mean_of_the_two_faces'_work_functions_eV": 5.32, "adsorption_energy_eV_per_atom": -0.64, "moments_in_the_atoms'_spheres_muB": {"least": 0.0, "most": 0.17, "sum": 0.24}}, "RPBE": {"lengths_scaled_by": 1.0099, "ballistic_conductance_along": {"[1-210]": {"in_quanta_of_2e2_over_h_per_nm_of_width": 17.8, "per_area_of_the_cross_section_per_fOhm_m2": 1.17, "the_bulk's_per_fOhm_m2": 1.43, "over_the_bulk's": 0.813, "over_the_bare_film's": 0.872, "quanta_with_the_chemical_potential_shifted_by_eV": {"-0.2": 15.8, "-0.1": 16.9, "+0.1": 17.7, "+0.2": 19.1}, "percent_in_the_up_spin": 50, "conductivity_over_the_bulk's_if_all_states_had_one_lifetime": 0.56}, "[0001]": {"in_quanta_of_2e2_over_h_per_nm_of_width": 13.3, "per_area_of_the_cross_section_per_fOhm_m2": 0.872, "the_bulk's_per_fOhm_m2": 1.65, "over_the_bulk's": 0.529, "over_the_bare_film's": 0.798, "quanta_with_the_chemical_potential_shifted_by_eV": {"-0.2": 11.2, "-0.1": 11.8, "+0.1": 13.7, "+0.2": 13.6}, "percent_in_the_up_spin": 53, "conductivity_over_the_bulk's_if_all_states_had_one_lifetime": 0.258}}, "density_of_states_at_the_chemical_potential_per_eV_and_atom_of_the_conductor": 1.22, "the_bulk's_density_of_states": 0.845, "mean_of_the_two_faces'_work_functions_eV": 5.09, "adsorption_energy_eV_per_atom": -0.09, "moments_in_the_atoms'_spheres_muB": {"least": 0.0, "most": 0.27, "sum": 0.37}}}, "agreement_on_the_conductance_per_area": {"[1-210]": {"range_across_methods_as_percent_of_their_mean": 4, "it_is": "below the bulk's in every method"}, "[0001]": {"range_across_methods_as_percent_of_their_mean": 4, "it_is": "below the bulk's in every method"}}, "inside_the_film": {"about": "In r²SCAN. The shares of the conductance along [1-210] weigh each state by its projections on the atoms' spheres, which favour d orbitals.", "layers": 10, "spacings_of_the_top_layers_in_the_bulk_and_here_A": [[0.782, 0.749], [1.564, 1.601], [0.782, 0.743]], "the_cover": {"atoms_per_nm2": 8.7, "height_over_the_conductor's_highest_atom_A": 0.86, "bonds_within_1.25_times_its_shortest_A": {"Ru": [1.91, 1.95, 1.95]}, "percent_of_the_conductance": 1.8}, "percent_of_the_conductance_by_layer_from_the_top": [["Ru", 9.8], ["Ru", 9.7], ["Ru", 10.4], ["Ru", 9.0], ["Ru", 9.2], ["Ru", 8.6], ["Ru", 8.5], ["Ru", 9.9], ["Ru", 11.7], ["Ru", 11.4]]}, "structure_in_r²SCAN": {"repeat_A": [[2.7086, 0.0, 0.0], [0.0, 4.2646, 0.0]], "currents'_directions": {"[1-210]": [1.0, 0.0, 0.0], "[0001]": [0.0, 1.0, 0.0]}, "atoms_A": [["Ru", 1.339, 5.325, 7.636], ["Ru", -0.015, 3.194, 8.319], ["Ru", -0.015, 5.329, 9.863], ["Ru", 1.339, 3.197, 10.642], ["Ru", 1.339, 5.334, 12.23], ["Ru", -0.015, 3.196, 13.006], ["Ru", -0.015, 5.317, 14.583], ["Ru", 1.339, 3.214, 15.326], ["Ru", 1.339, 5.332, 16.927], ["Ru", -0.015, 3.197, 17.676], ["N", 1.339, 0.038, 18.536]], "their_moments_muB": [0.45, 0.04, 0.03, 0.0, 0.0, 0.02, 0.02, 0.01, 0.0, 0.0, 0.0]}, "notes_on_the_results": {"doubts": ["It has moments in r²SCAN, unlike the bulk in these runs. r²SCAN tends to overestimate a metal's moments, so they may be too large or spurious.", "The methods differ by over half on the largest moment, which is part of their spread."]}, "run_times": ["r²SCAN relaxation of a bulk crystal, in VASP, 2 runs (2 atoms): 24 to 67 s each on 16 vCPUs (AMD EPYC).", "r²SCAN bands of a bulk crystal, in VASP (2 atoms): 178 s on 16 vCPUs (AMD EPYC).", "PBEsol relaxation of a bulk crystal, in VASP, 2 runs (2 atoms): 9 to 29 s each on 16 vCPUs (AMD EPYC).", "PBEsol bands of a bulk crystal, in VASP (2 atoms): 74 s on 16 vCPUs (AMD EPYC).", "RPBE relaxation of a bulk crystal, in VASP, 2 runs (2 atoms): 18 to 44 s each on 16 vCPUs (AMD EPYC, Intel Xeon).", "RPBE bands of a bulk crystal, in VASP (2 atoms): 67 s on 16 vCPUs (AMD EPYC).", "PBEsol relaxation of a film, in VASP, 10 runs (10 to 11 atoms): 87 to 2,168 s each on 16 vCPUs (AMD EPYC, Intel Xeon).", "r²SCAN relaxation of a film, in VASP, 6 runs (10 to 11 atoms): 639 to 1,399 s each on 16 vCPUs (AMD EPYC, Intel Xeon).", "r²SCAN single point of a film, in VASP, 9 runs (10 to 11 atoms): 677 to 1,957 s each on 16 vCPUs (AMD EPYC, Intel Xeon).", "r²SCAN bands of a film, in VASP, 2 runs (10 to 11 atoms): 3,198 to 3,948 s each on 16 vCPUs (AMD EPYC, Intel Xeon).", "r²SCAN single point of a bulk crystal, in VASP (2 atoms): 294 s on 16 vCPUs (AMD EPYC).", "PBEsol bands of a film, in VASP, 2 runs (10 to 11 atoms): 1,174 to 1,688 s each on 16 vCPUs (AMD EPYC, Intel Xeon).", "PBEsol single point of a film, in VASP, 3 runs (10 to 11 atoms): 499 to 840 s each on 16 vCPUs (AMD EPYC).", "PBEsol single point of a bulk crystal, in VASP (2 atoms): 55 s on 16 vCPUs (AMD EPYC).", "RPBE bands of a film, in VASP, 2 runs (10 to 11 atoms): 1,392 to 1,767 s each on 16 vCPUs (AMD EPYC, Intel Xeon).", "RPBE single point of a film, in VASP, 3 runs (10 to 11 atoms): 476 to 846 s each on 16 vCPUs (AMD EPYC, Intel Xeon).", "RPBE single point of a bulk crystal, in VASP (2 atoms): 94 s on 16 vCPUs (AMD EPYC).", "PBEsol relaxation of a film, in VASP, which ended unfinished (11 atoms): 1,769 s on 16 vCPUs (AMD EPYC).", "r²SCAN relaxation of a molecule, in VASP, 2 runs (2 atoms): 21 to 35 s each on 16 vCPUs (AMD EPYC).", "r²SCAN single point of a molecule, in VASP (2 atoms): 20 s on 16 vCPUs (AMD EPYC).", "PBEsol relaxation of a molecule, in VASP, 2 runs (2 atoms): 8 to 25 s each on 16 vCPUs (AMD EPYC, Intel Xeon).", "PBEsol single point of a molecule, in VASP (2 atoms): 11 s on 16 vCPUs (AMD EPYC).", "RPBE relaxation of a molecule, in VASP, 2 runs (2 atoms): 7 to 18 s each on 16 vCPUs (AMD EPYC, Intel Xeon).", "RPBE single point of a molecule, in VASP (2 atoms): 19 s on 16 vCPUs (AMD EPYC)."]}